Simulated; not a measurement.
{"formula": "NpN", "space_group": "Fm-3m", "property": "Mössbauer parameters", "of": {"nucleus": "237Np"}, "method": {"name": "r²SCAN", "program": "dft", "known_error": "In our tests its isomer shifts missed 6 measured ones by 6 mm/s on average, of a range of 92."}, "notes": ["The parameters are for atoms at rest. They are calculated with harder PAW data than usual. Velocities are for the γ ray of 59.54 keV. The coupling is eQVzz, for the ground level's tabulated quadrupole moment Q of +3886 mb (Stone, IAEA, INDC(NDS)-0833, 2021).", "The isomer shift is against NpAl₂, from the density at the nucleus by a straight line that is fitted to the measured shifts of 6 sites. So few sites, of which only one is in a metal, make the known error itself unsure. The one of Np(VI) was missed by 16 mm/s when it was left out of the fit. We haven't compared this nucleus's calculated couplings with measured ones.", "Spin–orbit coupling is left out, which can move the gradients at and beside Np. In our tests it moved some heavy elements' by next to nothing, and Bi's in Bi₂Se₃ by over half.", "The gradients are those of the magnetic state, whose order, uneven filling of the orbitals or slight distortion can give a site a gradient or an asymmetry that the structure's symmetry forbids.", "The remaining notes are on the crystal's structure and ground state.", "A partly filled 5f shell has several states in r²SCAN, and a calculation can end in one that is up to 0.1 eV per atom above the lowest, with another gap and another ranking of the magnetic orders. In our tests, r²SCAN's volumes for metals with moments on uranium, plutonium or americium ran from 6% too small to 15% too large.", "The ground state's moments on neptunium are the spins alone, without the orbital moments that spin–orbit coupling brings. The real moments on neptunium, and their order, may be quite different, and in many such metals they vanish.", "Spin–orbit coupling, which is left out, splits the 5f bands of neptunium, and DFT can miss strong correlation in them, so the real states at the Fermi level may be quite different.", "r²SCAN can give a metal moments that are too large, or that the real one lacks, and can choose the wrong order."], "caution": "The crystal's structure or ground state is in some doubt; see the notes after the results.", "structure": {"cell": {"a": 4.988}, "sites": [["Np", "4a", 0, 0, 0], ["N", "4b", 0.5, 0.5, 0.5]], "relaxed_in": "r²SCAN", "starting_structure": "a calculated one from the Materials Project"}, "values": {"sites": {"Np": {"isomer_shift_mm_per_s": 3, "quadrupole_coupling_mm_per_s": null}}}, "ground_state": {"method": "r²SCAN", "program": "dft", "energy_above_hull_meV_per_atom": null, "magnetic_order": "ferromagnetic"}, "notes_on_the_results": {"notes": ["At Np the calculation gives a quadrupole coupling eQVzz of +9.50 mm/s, from Vzz = +4.85 along ⟨111⟩ and η = 0, with Vzz in 10²¹ V/m².", "No quadrupole coupling is given as a value, since the f shell may be partly filled, and this calculation can't be relied on for which of its orbitals are filled.", "No hyperfine field is given, since at Np it usually comes mostly from the 5f electrons' orbital moment, which needs spin–orbit coupling.", "The structure's symmetry would allow no gradient at Np, but the ordered orbitals break that symmetry.", "The remaining notes are on the crystal's structure and ground state.", "An order of the f orbitals strains the crystal by up to 1.6%, which is averaged out in the structure that is given.", "The f electrons can settle in several states here, and a plain start needn't reach the lowest. So after a first relaxation and search of the magnetic orders, the DFT code searched for it, on coarse settings and with no symmetry imposed. The r²SCAN structure and order were then found again, starting from that search's orbitals, which may have less symmetry than the structure that is given. A lower state may still exist, as in a larger cell. The crystal isn't compared with competing phases, since their orbitals weren't searched in that way. The ground state wasn't run with spin–orbit coupling, since such a run can't be started from chosen orbitals here."]}, "run_times": {"this_property": ["r²SCAN single point with electric field gradients (2 atoms, 32×32×32 k-mesh, spin-polarised, 800 eV cutoff): 14 min on 32 vCPUs (Intel Xeon).", "r²SCAN single point with electric field gradients (2 atoms, 23×23×23 k-mesh, spin-polarised, 800 eV cutoff): 12 min on 16 vCPUs (Intel Xeon).", "Together these used 11 vCPU-hours."]}}